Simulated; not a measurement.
{"formula": "Li4RhH6", "space_group": "R-3c", "property": "optical response and colour of a metal", "method": {"name": "r²SCAN", "program": "dft", "known_error": "In our tests on 21 metals, its reflectance near 633 nm missed the measured one by 4 percentage points in the median, but by 19 to 28 in copper, TiN and AuAl₂, and in an earlier test by 38 in VN."}, "notes": ["The spectrum is that of independent particles, without local fields or spin–orbit coupling. The free electrons' damping isn't calculated, but taken as 0.1 eV. The transitions between bands are smeared by 0.1 eV, and their lifetimes, which would smooth peaks and dips, are left out.", "A reflectance is a flat surface's at normal incidence, and the colour is that of its mirror reflection in daylight. They and ε are means over polarisations. The film is free-standing and has that mean ε, and the sunlight is AM1.5G. The sphere is far smaller than the wavelength, and a value for a range is a mean over photon energy. The dip is the lowest clear local minimum from 390 to 750 nm, and its place is only rough.", "The lowest plasmon is taken as the first energy at which ε₁ rises through zero with an ε₂ under 2, or under 5 if that zero is sharp. The strongest peak of energy loss can lie far higher."], "values": {"unscreened_plasma_energy_of_free_electrons_eV": 3.35, "polarisation_of_plasmon_and_onset": "none, as they are those of the mean ε", "lowest_plasmon_eV": 2.25, "interband_onset_eV": null, "width_of_clear_window_above_plasmon_eV": 0.86, "reflectance_percent": {"450 nm": 5, "550 nm": 19, "633 nm": 77, "650 nm": 78}, "permittivity_at_633_nm": {"ε1": -2.4, "ε2": 0.72}, "dip_in_reflectance": {"wavelength_nm": 490, "reflectance_percent": 3}, "interband_ε2": {"0.5 eV": 15, "0.75 eV": 13, "1 eV": 6.3, "1.25 eV": 9.9, "1.5 eV": 7.0, "2 eV": 0.46, "3 eV": 0.89, "5 eV": 4.3}, "plasmonic_quality_−ε1/ε2_at_633_nm": 3.4, "colour_CIELAB": {"L*": 65, "a*": 46, "b*": 69, "C*": 83}, "sunlight_absorbed_by_an_opaque_piece_percent": 50, "daylight_through_a_10_nm_film_percent": 94, "width_of_hyperbolic_range_eV": 0.0, "absorption_of_a_small_sphere_in_water_um2_per_um3": {"400 to 700 nm": 30, "700 to 1350 nm": 19}, "mean_interband_ε2_from_800_to_2500_nm": 9.6}, "structure": {"cell": {"a": 8.118, "c": 9.945}, "sites": [["Li", "6a", 0, 0, 0.25], ["Li", "18e", 0.3792, 0, 0.25], ["Rh", "6b", 0, 0, 0], ["H", "36f", 0.042, 0.1877, 0.3997]], "relaxed_in": "r²SCAN", "starting_structure": "a calculated one from the Alexandria database"}, "ground_state": {"method": "r²SCAN", "program": "dft", "energy_above_hull_meV_per_atom": 36, "magnetic_order": "none"}, "notes_on_the_results": {"notes": ["The free electrons' plasma energy is 3.35 eV (3.3 across c and 3.4 along c). With the transitions between bands, the lowest plasmon lies at 2.25 eV, where the mean ε₁ rises through zero and ε₂, with the free electrons' part, is 0.43. By axis, the lowest plasmons are: 2.24 eV across c and 2.25 eV along c.", "Up to 8 eV, the mean ε₂ of the transitions between bands has local peaks of 9.9 at 1.3 eV, 1.0 at 3.1 eV and 4.3 at 5.1 eV. It is already over 1 at 0.3 eV, the lowest energy that is looked at, so no onset is given. But it falls under 1 higher up. Counting only energies below 5 eV, it stays there longest from 1.86 eV, and that stretch ends at 3.10 eV. It stays under 1 from the plasmon up to 3.10 eV, which is a clear window of 0.86 eV.", "At 633 nm, depending on the polarisation, it reflects 76% across c and 79% along c, a contrast of 3 points.", "Between 0.5 and 5 eV, a small sphere of it in water absorbs with its most prominent peak at 1.88 eV, where its cross-section for each volume is 183 μm² per μm³ and ε is −3.6 + 1.0i for the polarisation that absorbs most. The sphere's plasmon needs ε₁ near −3.5 and a small ε₂.", "The remaining notes are on the crystal's structure and ground state.", "The ground state's Fermi level lies about 1.0 eV above a gap of about 2.9 eV, with 2 electrons between them for every 22 atoms."]}, "run_times": {"this_property": ["r²SCAN single point with independent-particle optics (22 atoms, 500 k-points, 114 bands, k·p interpolation between the k-points): 19 s on 16 vCPUs (AMD EPYC)."]}}